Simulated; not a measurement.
{"formula": "V0.75Ru0.25O2", "space_group": "Pmma", "property": "random alloy", "of": {"alloy": "V1-xRuxO2", "x": 0.25}, "method": {"name": "r²SCAN+U (U = 1 eV on V) on a special quasirandom cell of 48 atoms, at 0 K and without the entropy of mixing", "program": "The DFT code, and icet 4.0 for the arrangement", "known_error": "We have no test on such alloys, and in our tests on eight alloys of two metals, the mixing energy missed the measured or fitted one by 17 meV per atom on average, and by 48 in Cu–Au."}, "notes": ["r²SCAN+U can choose the wrong magnetic order for an end member, or give one to a crystal that really has none.", "Spin–orbit coupling is left out, though it is strong on Ru, and can change or remove the moments, and with them the order and any gap.", "The cell holds only 4 Ru atoms, so it is a rough stand-in for a random alloy.", "The distances are means over each shared site's 6 nearest atoms in the structure that is given, and leave out any bond that the cell has formed since.", "Ru is spread evenly over 2 kinds of site, though real atoms may prefer one.", "The formation energy is relative to hcp Ru, V's fitted energy and O₂'s fitted energy.", "Our list of phases has no other structure of this formula, so none was compared."], "caution": "Some of these results are doubtful; see the notes after them.", "values": {"mixing_energy_meV_per_atom": 14.6, "interaction_parameter_eV_per_shared_site": 0.233, "formation_energy_eV_per_atom": -2.151, "net_spin_moment_μB_per_atom": 0.25, "mean_sizes_of_spin_moments_in_atomic_spheres_μB": {"Ru": 0.97, "V": 0.85, "O": 0.05}, "density_g_per_cm3": 5.26, "volume_Å3_per_atom": 10.05, "volume_above_vegards_law_percent": 0.3, "mean_lengths_of_the_given_structures_bonds_Å": {"V–O": 1.94, "Ru–O": 1.97}}, "structure": {"cell": {"a": 6.331, "b": 3.006, "c": 6.336}, "sites": [[{"V": 0.75, "Ru": 0.25}, "2e", 0.25, 0, 0.2411], [{"V": 0.75, "Ru": 0.25}, "2f", 0.25, 0.5, 0.7422], ["O", "2e", 0.25, 0, 0.5473], ["O", "2e", 0.25, 0, 0.9481], ["O", "4j", 0.0495, 0.5, 0.2495]], "relaxed_in": "r²SCAN+U", "starting_structure": "one between the relaxed VO2 and RuO2, both begun in the structure of VO2, which is a calculated one from the Materials Project"}, "ground_state": {"method": "r²SCAN+U", "program": "dft", "energy_above_hull_meV_per_atom": 15}, "notes_on_the_results": {"notes": ["The cell didn't keep the structure that is given, since the atoms of one kind of site moved 0.13 Å together, so its values are those of a distorted form.", "The cell has no gap in r²SCAN+U, so HSE06 wasn't run.", "The mixing energy takes the end members on the cell's own k-points, and would be 14.6 meV per atom with them on their usual meshes. In our tests on small cells of metals, the k-points left errors of up to 4 meV per atom in the mixing energy.", "The cell's spins were started in the ferromagnetic order that was found for VO2, but any on Ru as they lie in RuO2, with its ions' orbitals filled as in the end members. No other start was tried, so a lower state may exist, and a real alloy's spins may be disordered. The mixing energy is taken from each end member's own lowest state, which for RuO2 is ferrimagnetic.", "Of its spins, 2 of the 4 on Ru ended against the net moment, and none had turned over.", "The cell comes out as a metal with its U, which suits insulators: a U favours moments, and an order of charges or orbitals that would open a gap can be missed.", "A U can give moments to a compound with one d electron that really has none, as it does the metal SrVO₃, and VO₂, whose ions really pair. An end member here has similarly small moments, so the alloy's values may share that doubt.", "The structure is the supercell's average, in VO2's symmetry, and the atoms lie up to 0.13 Å from its sites. A learned potential took the relaxation's first steps, and DFT finished it."]}, "run_times": {"this_property": ["r²SCAN+U single point, 25 runs: from 2 s (6 atoms, 300 k-points, light settings) to 67 s (24 atoms, 100 k-points, spin-polarised, light settings) on 4 vCPUs, summing to 8.5 min.", "r²SCAN+U single point, 8 runs (spin-polarised): from 7 s (24 atoms, 80 k-points, light settings) to 83 s (24 atoms, 384 k-points) on 16 vCPUs (AMD EPYC), summing to 3.2 min.", "r²SCAN+U single point (48 atoms, 192 k-points, spin-polarised): 8.5 min on 32 vCPUs (AMD EPYC).", "r²SCAN+U search for the lowest filling of the orbitals, 2 runs (spin-polarised, light settings): 24 s (24 atoms, 18 k-points) and 33 s (6 atoms, 54 k-points) on 4 vCPUs (AMD EPYC).", "r²SCAN+U relaxation, 3 runs (6 atoms): from 16 s (648 k-points, 6 steps) to 26 s (300 k-points, spin-polarised, 7 steps) on 4 vCPUs (AMD EPYC), summing to 60 s.", "r²SCAN+U relaxation, 4 runs (spin-polarised): from 27 s (12 atoms, 160 k-points, 6 steps) to 15 min (48 atoms, 72 k-points, 4 steps) on 16 vCPUs (AMD EPYC), summing to 20 min.", "r²SCAN+U single point with band energies, 2 runs (12 atoms, 330 k-points, spin-polarised): 15 s (bands at 197 k-points) and 15 s (bands at 34 k-points) on 16 vCPUs (AMD EPYC).", "r²SCAN+U single point with band energies (12 atoms, 330 k-points, bands at 7 k-points, spin-polarised): 56 s on 4 vCPUs (AMD EPYC).", "The learned potential PET-MAD, first guess at the structure, which DFT may not use (24 atoms): 11 s on 4 vCPUs (Intel Xeon).", "r²SCAN single point, 8 runs: from 17 s (24 atoms, 112 k-points, light settings) to 3.5 min (24 atoms, 36 k-points, spin-polarised) on 4 vCPUs (AMD EPYC), summing to 9.2 min.", "r²SCAN single point, 56 runs (spin-polarised): from 14 s to 4.7 min (both of those: 24 atoms, 112 k-points, light settings) on 16 vCPUs, summing to 97 min.", "r²SCAN relaxation, 9 runs (24 atoms): from 17 s (72 k-points, 3 steps) to 2.9 min (144 k-points, spin-polarised, 8 steps) on 16 vCPUs, summing to 12 min.", "r²SCAN single point with band energies (6 atoms, 1,440 k-points, bands at 527 k-points, spin-polarised): 21 s on 16 vCPUs (Intel Xeon).", "The learned potential PET-OMat, relaxations of the shaken end members, with the choice of their supercell (48 atoms): 22 s on 4 vCPUs (Intel Xeon).", "icet and the learned potential PET-OMat, search for a special quasirandom structure, and its relaxation to start DFT from (48 atoms): 22 s on 4 vCPUs (Intel Xeon).", "r²SCAN+U relaxation, unconverged, 2 runs (48 atoms, 72 k-points, spin-polarised, 6 steps): 22 to 25 min each on 16 vCPUs (AMD EPYC).", "Together these used 54 vCPU-hours.", "Its runs, timed or not, include those on its pure end members."]}}